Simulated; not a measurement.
{"formula": "KGdPdO3", "space_group": "C2/m", "property": "lattice thermal conductivity", "of": {"temperature_K": 600}, "method": {"name": "the phonons' Boltzmann equation with three-phonon, four-phonon and isotope scattering but none by spins, and wave-like tunnelling between branches, on forces from r²SCAN", "program": "The DFT code, phono3py 4.13 and FourPhonon 1.3, with our own scripts for the force constants", "known_error": "In our tests near 300 K, some in PBEsol, crystals that were too anharmonic for this method or had imaginary modes came out at 0.3 to 4 times the measured value."}, "notes": ["The forces are those of the antiferromagnetic state that was calculated, at 0 K. Heat that the spins carry is left out, and so is their scattering of phonons. That scattering would lower the lattice's part, above all where the spins are disordered. In our test at 300 K, MnF₂, MnO and MnTe, and NiO and Fe₂O₃ with a U, came out at 0.7 to 1.4 times their measured conductivities, but Cr₂O₃ at 3.4 times.", "Wavevectors q are in the reciprocal axes of the conventional cell.", "The remaining notes are on the crystal's structure and ground state.", "r²SCAN can choose the wrong magnetic order, or give one to a crystal that really has none."], "caution": "Some of these results are doubtful; see the notes after them.", "structure": {"cell": {"a": 13.033, "b": 3.908, "c": 7.337, "beta": 104.48}, "sites": [["K", "4i", 0.1436, 0, 0.0635], ["Gd", "4i", 0.15, 0, 0.5768], ["Pd", "4i", 0.4929, 0, 0.7245], ["O", "4i", 0.0064, 0, 0.3115], ["O", "4i", 0.3293, 0, 0.6319], ["O", "4i", 0.3471, 0, 0.2268]], "relaxed_in": "r²SCAN", "starting_structure": "a measured one from the Crystallography Open Database"}, "values": {"conductivity_W_per_m_K": null}, "ground_state": {"method": "r²SCAN", "program": "dft", "energy_above_hull_meV_per_atom": 6, "magnetic_order": "antiferromagnetic"}, "notes_on_the_results": {"notes": ["The conductivity isn't settled, since at 600 K the calculated widths of its phonons are on average 10.4% of their frequencies, and we trust this perturbation theory only up to 8%. The fitted force constants give no imaginary phonon.", "The solution itself came to 1.89 W/(m K), as a mean over directions. That and the figures below may be far off, and count as no values. In our tests, crystals that were too anharmonic mostly came out at 0.4 to 0.9 times their measured conductivities, but CuI at 4 times. The force constants were fitted to the forces in 118 randomly displaced supercells, with Born charges found by perturbation theory with PBEsol, on the crystal as relaxed in that.", "By direction, the solution came to 2.52 W/(m K) along a, 2.35 along b and 0.85 along c, and its principal values are 0.79, 2.35 and 2.53. The lowest lies 4° from the normal to a and b.", "The heat capacity is 2.62 MJ/(m³ K). In displacements as large as classical thermal motion's, the cubic forces are 26% of the harmonic ones. The strongest bonds set that figure, which says little of a loosely held atom. Over all the modes, most of which carry little heat, the phonons' widths are on average 10.4% of their frequencies. Four-phonon collisions make 19% of the scattering of those that carry the heat.", "Half of the heat is carried by phonons below 53 cm⁻¹, and nine tenths below 345, in a spectrum that reaches 757 and whose widest gap runs from 419 to 488. Half is carried by free paths of over 12 nm, in modes that hold 0.68% of the heat capacity. Half is carried by phonons that are faster than 2.8 km/s, and half by those that live longer than 4.1 ps. These medians follow whichever modes still carry the heat, so more scattering can raise them. Those figures are of the mean over directions. In the worst one, half of the heat is carried by modes that hold 0.19% of the heat capacity, and the carriers' velocities have a median component that way of 1.6 km/s, and their lifetimes a median of 6.0 ps. In the best, those are 0.26%, 2.5 km/s and 5.2 ps.", "By frequency, in steps of 100 cm⁻¹ from zero, the shares of the heat are 74, 13, 3, 1, 0, 3 and 1%, with 5% above 700. By branch, counted from the lowest at each wavevector, the first 6 carry 15, 26, 30, 1, 2 and 1%, and the other 30 together 25%.", "These are the 8 modes with the largest shares of the heat on this mesh of 910 wavevectors, each with its number of equivalent wavevectors, its frequency, speed and lifetime, and their joint share: branch 2 at q = (1/5, 0, 0), ×2, 17 cm⁻¹, 3.2 km/s, 77 ps, 3.9%; branch 3 at q = (1/5, 1/13, 0), ×4, 49 cm⁻¹, 5.6 km/s, 9.8 ps, 3.3%; branch 3 at q = (1/5, 0, 0), ×2, 32 cm⁻¹, 5.9 km/s, 16 ps, 2.7%; branch 3 at q = (1/5, 0, −1/7), ×2, 32 cm⁻¹, 5.0 km/s, 18 ps, 2.7%; branch 3 at q = (0, 1/13, 0), ×2, 41 cm⁻¹, 6.0 km/s, 10 ps, 2.5%; branch 3 at q = (1/5, 1/13, −1/7), ×4, 49 cm⁻¹, 5.3 km/s, 6.8 ps, 2.0%; branch 3 at q = (0, 1/13, 1/7), ×4, 44 cm⁻¹, 5.3 km/s, 5.8 ps, 1.8%; branch 2 at q = (0, 1/13, 0), ×2, 21 cm⁻¹, 3.1 km/s, 24 ps, 1.6%. The modes nearest Γ also stand for the longer waves that the mesh misses, so their shares, and those of the lowest frequencies, depend on the mesh. The four-phonon rates are sampled at random, so the lifetime and share of a mode that is scattered mostly that way can be far off.", "It would be 27% higher without four-phonon scattering, the same with one isotope of each element, and the same by relaxation times, which treat every collision as resisting the flow. Tunnelling between modes gives 22% of it, or 0.41 W/(m K), which is left out of the shares of the heat above. Our own correction for the longest sound waves, which phono3py's mesh samples poorly, gives 10% of the conductivity. In grains of 100 nm, whose walls scatter every phonon, it is 1.60 W/(m K), or 85% as much. That includes 0.41 W/(m K) of tunnelling, which was calculated again with the walls' scattering added to the modes' widths. Of the heat in those grains, tunnelling aside, half is carried below 62 cm⁻¹ and nine tenths below 518, and the lowest three branches carry 64%. With tunnelling, the conductivity within such a grain is 2.03 W/(m K) along a, 2.07 along b and 0.73 along c. Tunnelling isn't calculated again for the mean values without four-phonon scattering and with one isotope of each element, but is held at 0.41 W/(m K).", "By the fitted force constants, the lowest optical mode at Γ is 77 cm⁻¹, moving the atoms mostly along b, with 74% of its kinetic energy on Gd and 12% on Pd; and the lowest mode of the waves that double the cell, at q = (0, 0, 1/2), is 33 cm⁻¹, moving the atoms mostly along b, with 60% of its kinetic energy on Gd, 27% on Pd and 12% on O. Under 40 cm⁻¹ the fit can be off by tens of cm⁻¹, and can hide a weak instability. A mode can be low because its atoms are heavy, so these shares needn't show which atom is held most loosely.", "At 600 K its phonons are strongly damped. Heat then also shifts their frequencies, which is left out, and can change the value by a third or more.", "A separate calculation of its harmonic spectrum, by frozen waves, found no imaginary mode at its own wavevectors.", "The remaining notes are on the crystal's structure and ground state.", "At its size, the gap in r²SCAN is typically 20 to 40% too narrow, by our tests, and can be under half the real one."]}, "run_times": {"this_property": ["Drawing of randomly displaced supercells: 2 s on 4 vCPUs (AMD EPYC).", "r²SCAN single point, 122 runs (spin-polarised): from 12 s (36 atoms, 2×2×2 k-mesh) to 62 s (60 atoms, 18 k-points) on 16 vCPUs (AMD EPYC), summing to 60 min.", "PBEsol single point, 2 runs (12 atoms, spin-polarised): 15 s (60 k-points) and 46 s (225 k-points) on 4 vCPUs (AMD EPYC).", "PBEsol single point (12 atoms, 288 k-points, spin-polarised): 17 s on 16 vCPUs (AMD EPYC).", "PBEsol relaxation (12 atoms, 120 k-points, spin-polarised, 6 steps): 20 s on 16 vCPUs (AMD EPYC).", "PBEsol single point with band energies, 2 runs (12 atoms, 225 k-points, spin-polarised): 17 s (bands at 27 k-points) and 28 s (bands at 227 k-points) on 16 vCPUs (AMD EPYC).", "PBEsol DFPT permittivity and Born charges with their ground state (12 atoms, 128 k-points, further k-points of its own for the field's response, spin-polarised): 2.2 min on 16 vCPUs (AMD EPYC).", "phono3py and FourPhonon, phonon Boltzmann transport with three-phonon scattering and randomly sampled four-phonon processes, after a fit of force constants to given forces (12 atoms, 910 three-phonon q-points): 5.9 min on 16 vCPUs (AMD EPYC).", "Together these used 19 vCPU-hours."]}}